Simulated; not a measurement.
{"formula": "Na4Fe3AlO8", "space_group": "P1", "property": "electric field gradients and quadrupole couplings", "method": {"name": "r²SCAN+U (U = 2.5 eV on Fe)", "program": "dft", "known_error": "In our tests on 74 crystals, none a known magnet or with a U, 83 quadrupole couplings lay typically 10% from the measured ones, but small ones can be far off, and in four salts with nearly degenerate d orbitals Fe's Mössbauer splittings were mostly 1.6 to 3 times too large."}, "notes": ["The gradients are for atoms at rest. Vzz is the tensor's principal value of largest size. A coupling is the size of eQVzz/h, for the isotope's tabulated quadrupole moment Q (Stone, IAEA, INDC(NDS)-0833, 2021). A site's number counts its element's sites in the structure's order.", "The gradients are those of the magnetic state, whose order, uneven filling of the orbitals or slight distortion can give a site a gradient or an asymmetry that the structure's symmetry forbids. Where it makes a site's atoms differ, the largest is given. An NQR line leaves out the hyperfine field of that order, which would split it.", "The remaining notes are on the crystal's structure and ground state.", "In our tests on oxides, the gap in r²SCAN with a U missed measured ones by 0.5 eV on average, and was about as often too wide as too narrow.", "r²SCAN+U can choose the wrong magnetic order, or give one to a crystal that really has none."], "caution": "Some of these results are doubtful; see the notes after them.", "structure": {"cell": {"a": 5.327, "b": 5.621, "c": 7.094, "alpha": 89.89, "beta": 90.04, "gamma": 90.14}, "sites": [["Na", "1a", 0, 0, 0], ["Na", "1a", 0.0011, 0.4919, 0.7488], ["Na", "1a", 0.4955, 0.1431, 0.2485], ["Na", "1a", 0.4976, 0.6467, 0.5081], ["Fe", "1a", 0.011, 0.0049, 0.5041], ["Fe", "1a", 0.0143, 0.5042, 0.2529], ["Fe", "1a", 0.514, 0.6403, 0.9947], ["Al", "1a", 0.5124, 0.1391, 0.7523], ["O", "1a", 0.3599, 0.0336, 0.5476], ["O", "1a", 0.3608, 0.5332, 0.2158], ["O", "1a", 0.4335, 0.965, 0.9527], ["O", "1a", 0.4328, 0.4419, 0.7879], ["O", "1a", 0.8398, 0.1179, 0.7167], ["O", "1a", 0.8594, 0.6178, 0.0349], ["O", "1a", 0.9327, 0.683, 0.4671], ["O", "1a", 0.9348, 0.1816, 0.2866]], "relaxed_in": "r²SCAN+U (U = 2.5 eV on Fe)", "starting_structure": "a calculated one from the Materials Project"}, "values": {"sites": {"Na1": {"Vzz_1e21_V_per_m2": -0.72, "asymmetry": 0.46, "isotope": "23Na", "quadrupole_coupling_size_MHz": 1.82, "highest_NQR_line_MHz": 0.941}, "Na2": {"Vzz_1e21_V_per_m2": -0.61, "asymmetry": 0.71, "isotope": "23Na", "quadrupole_coupling_size_MHz": 1.54, "highest_NQR_line_MHz": 0.834}, "Na3": {"Vzz_1e21_V_per_m2": -0.87, "asymmetry": 0.42, "isotope": "23Na", "quadrupole_coupling_size_MHz": 2.19, "highest_NQR_line_MHz": 1.13}, "Na4": {"Vzz_1e21_V_per_m2": -0.7, "asymmetry": 0.48, "isotope": "23Na", "quadrupole_coupling_size_MHz": 1.77, "highest_NQR_line_MHz": 0.918}, "Fe1": {"Vzz_1e21_V_per_m2": 0.87, "asymmetry": 0.51}, "Fe2": {"Vzz_1e21_V_per_m2": 0.93, "asymmetry": 0.6}, "Fe3": {"Vzz_1e21_V_per_m2": 0.74, "asymmetry": 0.91}, "Al": {"Vzz_1e21_V_per_m2": 0.188, "asymmetry": 0.55, "Vzz_axis": "at 20° to its shortest bond (to O)", "isotope": "27Al", "quadrupole_coupling_size_MHz": 0.667, "highest_NQR_line_MHz": 0.19}, "O1": {"Vzz_1e21_V_per_m2": 3.27, "asymmetry": 0.49, "isotope": "17O", "quadrupole_coupling_size_MHz": 2.02, "highest_NQR_line_MHz": 0.581}, "O2": {"Vzz_1e21_V_per_m2": 3.8, "asymmetry": 0.43, "isotope": "17O", "quadrupole_coupling_size_MHz": 2.35, "highest_NQR_line_MHz": 0.683}, "O3": {"Vzz_1e21_V_per_m2": 3.41, "asymmetry": 0.31, "isotope": "17O", "quadrupole_coupling_size_MHz": 2.11, "highest_NQR_line_MHz": 0.621}, "O4": {"Vzz_1e21_V_per_m2": 3.4, "asymmetry": 0.3, "isotope": "17O", "quadrupole_coupling_size_MHz": 2.1, "highest_NQR_line_MHz": 0.62}, "O5": {"Vzz_1e21_V_per_m2": 3.49, "asymmetry": 0.4, "isotope": "17O", "quadrupole_coupling_size_MHz": 2.16, "highest_NQR_line_MHz": 0.63}, "O6": {"Vzz_1e21_V_per_m2": 3.88, "asymmetry": 0.48, "isotope": "17O", "quadrupole_coupling_size_MHz": 2.4, "highest_NQR_line_MHz": 0.692}, "O7": {"Vzz_1e21_V_per_m2": 3.77, "asymmetry": 0.34, "isotope": "17O", "quadrupole_coupling_size_MHz": 2.33, "highest_NQR_line_MHz": 0.685}, "O8": {"Vzz_1e21_V_per_m2": 3.68, "asymmetry": 0.36, "isotope": "17O", "quadrupole_coupling_size_MHz": 2.28, "highest_NQR_line_MHz": 0.667}}}, "ground_state": {"method": "r²SCAN+U", "program": "dft", "energy_above_hull_meV_per_atom": 14, "magnetic_order": "antiferromagnetic"}, "notes_on_the_results": {"notes": ["By Löwdin's projections, Al's p orbital along the axis of Vzz holds 0.44 electrons, and the two across it 0.45 each on average. These counts move charge from anions to cations, so they compare only between sites with like neighbours, and to about 0.03 electron. In our tests an imbalance of under 0.2 electron followed the gradient poorly.", "Where the asymmetry is near 1, Vzz's sign and axis say little."]}, "run_times": {"this_property": ["r²SCAN+U single point with electric field gradients (32 atoms, 96 k-points, spin-polarised): 3.0 min on 16 vCPUs (Intel Xeon).", "r²SCAN+U single point (32 atoms, 96 k-points, spin-polarised): 4.4 min on 16 vCPUs (Intel Xeon).", "Together these used 2.0 vCPU-hours."]}}